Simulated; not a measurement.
{"formula": "Mg3Ag6Al2", "space_group": "P-1", "property": "electric field gradients and quadrupole couplings", "method": {"name": "r²SCAN", "program": "dft", "known_error": "In our tests on 74 crystals, 83 quadrupole couplings of various elements lay typically 10% from the measured ones, and within 25% four times in five, though small ones can be far off."}, "notes": ["The gradients are for atoms at rest. Vzz is the tensor's principal value of largest size. A coupling is the size of eQVzz/h, for the isotope's tabulated quadrupole moment Q (Stone, IAEA, INDC(NDS)-0833, 2021). A site's number counts its element's sites in the structure's order."], "caution": "Some of these results are doubtful; see the notes after them.", "values": {"sites": {"Mg1": {"Vzz_1e21_V_per_m2": 1.57, "asymmetry": 0.5, "isotope": "25Mg", "quadrupole_coupling_size_MHz": 7.53, "highest_NQR_line_MHz": 2.16}, "Mg2": {"Vzz_1e21_V_per_m2": -0.32, "asymmetry": 0.45, "isotope": "25Mg", "quadrupole_coupling_size_MHz": 1.53, "highest_NQR_line_MHz": 0.441}, "Ag1": {"Vzz_1e21_V_per_m2": -3.72, "asymmetry": 0.7}, "Ag2": {"Vzz_1e21_V_per_m2": 1.6, "asymmetry": 0.9}, "Ag3": {"Vzz_1e21_V_per_m2": 4.26, "asymmetry": 0.21}, "Al": {"Vzz_1e21_V_per_m2": 1.78, "asymmetry": 0.9, "Vzz_axis": "at 81° to its shortest bond (to Al)", "isotope": "27Al", "quadrupole_coupling_size_MHz": 6.31, "highest_NQR_line_MHz": 1.7}}}, "structure": {"cell": {"a": 4.928, "b": 5.394, "c": 8.035, "alpha": 89.72, "beta": 91.63, "gamma": 114.04}, "sites": [["Mg", "1a", 0, 0, 0], ["Mg", "2i", 0.0239, 0.1983, 0.6303], ["Ag", "2i", 0.0863, 0.3513, 0.2728], ["Ag", "2i", 0.4496, 0.7347, 0.5485], ["Ag", "2i", 0.4976, 0.8746, 0.1784], ["Al", "2i", 0.3848, 0.6002, 0.8796]], "relaxed_in": "r²SCAN", "starting_structure": "a calculated one from the Alexandria database"}, "ground_state": {"method": "r²SCAN", "program": "dft", "energy_above_hull_meV_per_atom": 67, "magnetic_order": "none"}, "notes_on_the_results": {"notes": ["By Löwdin's projections, Al's p orbital along the axis of Vzz holds 0.92 electrons, and the two across it 1.02 each on average. These counts move charge from anions to cations, so they compare only between sites with like neighbours, and to about 0.03 electron. In our tests an imbalance of under 0.2 electron followed the gradient poorly.", "At Mg1, Mg2, Ag1, Ag2 and Ag3, a coarser mesh of k-points may change the gradient by up to a quarter, or by 0.04 × 10²¹ V/m² where it is small.", "Where the asymmetry is near 1, Vzz's sign and axis say little."]}, "run_times": {"this_property": ["r²SCAN single point with electric field gradients, 2 runs (11 atoms): 18 s (432 k-points) and 35 s (960 k-points) on 16 vCPUs (AMD EPYC).", "r²SCAN single point (11 atoms, 432 k-points): 27 s on 16 vCPUs (AMD EPYC).", "Together these used 21 vCPU-minutes."]}}